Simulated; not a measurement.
{"formula": "LaPd2Al2", "space_group": "I4/mmm", "property": "optical response and colour of a metal", "method": {"name": "r²SCAN", "program": "dft", "known_error": "In our tests on 21 metals, its reflectance near 633 nm missed the measured one by 4 percentage points in the median, but by 19 to 28 in copper, TiN and AuAl₂, and in an earlier test by 38 in VN."}, "notes": ["The spectrum is that of independent particles, without local fields or spin–orbit coupling. The free electrons' damping isn't calculated, but taken as 0.1 eV. The transitions between bands are smeared by 0.1 eV, and their lifetimes, which would smooth peaks and dips, are left out.", "A reflectance is a flat surface's at normal incidence, and the colour is that of its mirror reflection in daylight. They and ε are means over polarisations. The film is free-standing and has that mean ε, and the sunlight is AM1.5G. The sphere is far smaller than the wavelength, and a value for a range is a mean over photon energy. The dip is the lowest clear local minimum from 390 to 750 nm, and its place is only rough.", "r²SCAN misplaces the f levels of La, so the transitions from or to them are unreliable.", "The lowest plasmon is taken as the first energy at which ε₁ rises through zero with an ε₂ under 2, or under 5 if that zero is sharp. The strongest peak of energy loss can lie far higher. Over 8 eV ε₁ often grazes zero, so the plasmon can be many eV wide, and another zero could have counted. Its energy hasn't been tested against measurement."], "caution": "The crystal's structure or ground state is in some doubt; see the notes after the results.", "structure": {"cell": {"a": 4.222, "c": 11.137}, "sites": [["La", "2a", 0, 0, 0], ["Pd", "4e", 0, 0, 0.3757], ["Al", "4d", 0, 0.5, 0.25]], "relaxed_in": "r²SCAN", "starting_structure": "a calculated one from the Alexandria database"}, "values": {"unscreened_plasma_energy_of_free_electrons_eV": 5.66, "least_unscreened_plasma_energy_over_polarisations_eV": 3.57, "polarisation_of_plasmon_and_onset": "across c", "lowest_plasmon_eV": 12.81, "interband_onset_eV": null, "reflectance_percent": {"450 nm": 42, "550 nm": 61, "633 nm": 69, "650 nm": 70}, "permittivity_at_633_nm": {"ε1": -11, "ε2": 11}, "dip_in_reflectance": {"wavelength_nm": 400, "reflectance_percent": 36}, "interband_ε2": {"0.5 eV": 70, "0.75 eV": 36, "1 eV": 30, "1.25 eV": 25, "1.5 eV": 20, "2 eV": 9.9, "3 eV": 6.8, "5 eV": 6.0}, "plasmonic_quality_−ε1/ε2_at_633_nm": 1.0, "colour_CIELAB": {"L*": 83, "a*": -1, "b*": 17, "C*": 17}, "sunlight_absorbed_by_an_opaque_piece_percent": 32, "daylight_through_a_10_nm_film_percent": 40, "width_of_hyperbolic_range_eV": 0.0, "absorption_of_a_small_sphere_in_water_um2_per_um3": {"400 to 700 nm": 29, "700 to 1350 nm": 4.0}, "mean_interband_ε2_from_800_to_2500_nm": 33}, "ground_state": {"method": "r²SCAN", "program": "dft", "energy_above_hull_meV_per_atom": 21, "magnetic_order": "none"}, "notes_on_the_results": {"notes": ["The free electrons' plasma energy is 5.66 eV (6.5 across c and 3.6 along c). The plasmon is given for light polarised across c, where the crystal conducts best. That polarisation's ε₁ first rises through zero at 3.02 eV, but with an ε₂ of 7.0 that is too damped to count as a plasmon. The lowest zero that is sharp, or has little loss, is the plasmon at 12.81 eV.", "Up to 8 eV, the mean ε₂ of the transitions between bands has a local peak of 9.1 at 3.6 eV. For light polarised across c, the ε₂ of the transitions between bands is already over 1 at 0.3 eV, the lowest energy that is looked at, so no onset is given. A clear window, in which it stays under 1 just above the plasmon, is looked for only where the plasmon lies under 5 eV.", "Between 0.5 and 5 eV, a small sphere of it in water absorbs with its most prominent peak at 2.66 eV, where its cross-section for each volume is 44 μm² per μm³ and ε is −2.6 + 5.7i for the polarisation that absorbs most. By 5 eV that cross-section has risen further, to 81. The sphere's plasmon needs ε₁ near −3.5 and a small ε₂.", "From 7.37 eV to 7.78 eV, ε₁ is negative for one polarisation and positive for another, and that is the widest of several such stretches. But to count as hyperbolic it has to be larger in size than ε₂ in both, and no such range is 0.05 eV wide. Within that stretch it comes nearest at 7.60 eV, where ε is −0.70 + 3.0i across c and 0.38 + 3.3i along c.", "The remaining notes are on the crystal's structure and ground state.", "Another structure of this formula, one from the Materials Project in space group P4/nmm, lies 19 meV per atom below the crystal."]}, "run_times": {"this_property": ["r²SCAN single point with independent-particle optics (5 atoms, 576 k-points, 81 bands, k·p interpolation between the k-points): 38 s on 4 vCPUs (AMD EPYC)."]}}